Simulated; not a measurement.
{"formula": "C16H13NO", "space_group": "P-1", "property": "band gap", "method": {"name": "HSE06, without phonons or spin–orbit coupling, but for the values that name the coupling", "program": "dft", "known_error": ""}, "notes": ["HSE06's band edges were sought on its k-mesh, at points where the ground state's bands lie at or near their edges, and where its own levels pointed to a narrower gap. So a place that symmetry doesn't fix is usually taken from those bands, and is only rough.", "Coordinates of k are in the reciprocal axes of the conventional cell."], "structure": {"cell": {"a": 7.853, "b": 9.198, "c": 9.512, "alpha": 60.85, "beta": 79.52, "gamma": 69.4}, "sites": [["C", "2i", -0.0028, 0.2652, 0.4426], ["C", "2i", 0.0389, 0.7873, 0.6611], ["C", "2i", 0.0452, 0.2525, 0.1894], ["C", "2i", 0.0969, 0.7754, 0.3973], ["C", "2i", 0.1208, 0.3603, 0.3908], ["C", "2i", 0.1724, 0.3444, 0.1384], ["C", "2i", 0.206, 0.4002, 0.2416], ["C", "2i", 0.2416, 0.0207, 0.9923], ["C", "2i", 0.2649, 0.3912, 0.9845], ["C", "2i", 0.2672, 0.8842, 0.9567], ["C", "2i", 0.2967, 0.1653, 0.8817], ["C", "2i", 0.305, 0.3219, 0.8806], ["C", "2i", 0.3504, 0.8882, 0.813], ["C", "2i", 0.3805, 0.1658, 0.7369], ["C", "2i", 0.3973, 0.412, 0.7259], ["C", "2i", 0.4096, 0.03, 0.7014], ["H", "2i", 0.0002, 0.1699, 0.6983], ["H", "2i", 0.0067, 0.2183, 0.1085], ["H", "2i", 0.1373, 0.858, 0.6244], ["H", "2i", 0.1699, 0.868, 0.3686], ["H", "2i", 0.1507, 0.4023, 0.4696], ["H", "2i", 0.1962, 0.6574, 0.3961], ["H", "2i", 0.1815, 0.0108, 0.1067], ["H", "2i", 0.2234, 0.7726, 0.0441], ["H", "2i", 0.3045, 0.4707, 0.206], ["H", "2i", 0.3167, 0.5011, 0.9441], ["H", "2i", 0.373, 0.7795, 0.7881], ["H", "2i", 0.479, 0.0338, 0.5909], ["H", "2i", 0.4889, 0.3533, 0.5311], ["O", "2i", 0.436, 0.5487, 0.6756], ["N", "2i", 0.4331, 0.3156, 0.6454]], "relaxed_in": "r²SCAN+rVV10", "starting_structure": "a measured one from the Crystallography Open Database"}, "values": {"band_gap_eV": 2.48, "gap_type": "indirect", "valence_top_at": "zone-boundary point k = (0.5, 0, 0)", "conduction_bottom_at": "zone-boundary point k = (0.5, 0.5, 0)", "least_direct_gap_eV": 2.64, "least_direct_gap_at": "near k = (0.31, 0.19, 0.05)", "band_gap_with_spin_orbit_eV": 2.48}, "ground_state": {"method": "r²SCAN+rVV10", "program": "dft", "energy_above_hull_meV_per_atom": 160, "band_gap_eV": 1.85, "magnetic_order": "none"}, "notes_on_the_results": {"notes": ["Spin–orbit coupling doesn't change the gap in r²SCAN on this structure, and so is taken not to change HSE06's.", "The remaining notes are on the crystal's structure and ground state.", "Its volume ends 6% smaller than in the measured structure from which it began. The calculation leaves out thermal and zero-point expansion."]}, "run_times": {"this_property": ["HSE06 single point with band energies (62 atoms, 3×3×3 k-mesh, bands at 8 k-points): 28 s on 32 vCPUs (AMD EPYC).", "r²SCAN single point, 2 runs (62 atoms): 8 s (3×3×3 k-mesh) and 17 s (80 k-points) on 16 vCPUs (AMD EPYC).", "r²SCAN single point with band energies, 3 runs (62 atoms, 3×3×3 k-mesh): from 10 s (bands at 30 k-points) to 34 s (bands at 108 k-points) on 16 vCPUs (AMD EPYC), summing to 64 s.", "r²SCAN+SOC single point with band energies (62 atoms, 3×3×3 k-mesh, with a search for the band edges over many further k-points): 18 s on 16 vCPUs (AMD EPYC).", "Together these used 43 vCPU-minutes.", "Of these, the runs added for a study of the band edges with spin–orbit coupling (methods run: r²SCAN, r²SCAN+SOC) used 29 vCPU-minutes.", "A calculation may also rest on runs that weren't added for it."]}}